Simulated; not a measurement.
{"series": "Core levels after a step on bare Al(111): M(CO)₆ dissociates at its bond to CO", "what_changes": "the central atom M", "about": "These values are gathered from the members' own records, and the series may have further members that aren't given here. A pair of members is compared in the methods that have both. The methods disagree on it if two put it in opposite orders, each by more than any stated margin, and it's otherwise too close to tell if one is within that margin. Signs are counted likewise. A percentage is null where the mean size is within the margin. Agreement between methods doesn't show that they're right.", "quantities": [{"quantity": "C 1s binding energy from the Fermi level, in eV", "methods_and_checks": ["Plane-wave PAW DFT in VASP 6.6.1, as the difference of total energies with and without a core hole, corrected on a surface for the hole's periodic images. Each functional takes the same structure, which r²SCAN+rVV10 in our DFT code relaxed, mostly from a learned potential's proposal. Each element's binding energies are tied to one measured line, so the functionals' agreement on their size shows little, and it's their changes between members that test them. The runs have a frozen core, and on our test molecules r²SCAN's 2p shifts of Al, Si, P and S were on average 6 to 7% larger than all-electron PySCF's, by up to 0.6 eV, and some metals' were off by as large a share or more. A small shift whose initial- and final-state parts nearly cancel can be off by a larger one. A member with unlike atoms of an element gives the sort that its note names. Unless the quantity names an element, that atom can be of another element from one member to the next, as the one that binds comes first. Outside metals each face has its own zero, its vacuum level, so a change of binding energy between faces includes that of their potentials, and spectra wouldn't show it as it stands. Members can differ in their site and coverage, and their own records have the known errors."], "members": [{"member": "Mo", "note": "1s of C in CO, bonded to O, and to Al of the surface; its sort is unchecked against measurements", "r²SCAN": 285.85, "RPBE": 285.63, "PBEsol": 285.85}, {"member": "W", "note": "1s of C in CO, bonded to O, and to Al of the surface; its sort is unchecked against measurements", "r²SCAN": 285.85, "RPBE": 285.63, "PBEsol": 285.85}], "agreement": {"margin": 0.1, "all methods": {"on_each_member's_sign": {"agree": 2, "disagree": 0}, "on_each_pair's_order": {"agree": 0, "disagree": 0, "too_close_to_tell": 1}}, "RPBE against r²SCAN": {"on_each_member's_sign": {"agree": 2, "disagree": 0}, "on_each_pair's_order": {"agree": 0, "disagree": 0, "too_close_to_tell": 1}, "mean_difference": -0.22, "mean_absolute_difference_as_percent_of_the_mean_size": 0.1, "mean_absolute_difference_in_changes_between_members_as_percent_of_their_mean_size": null}, "PBEsol against r²SCAN": {"on_each_member's_sign": {"agree": 2, "disagree": 0}, "on_each_pair's_order": {"agree": 0, "disagree": 0, "too_close_to_tell": 1}, "mean_difference": 0.0, "mean_absolute_difference_as_percent_of_the_mean_size": 0.0, "mean_absolute_difference_in_changes_between_members_as_percent_of_their_mean_size": null}}}, {"quantity": "O 1s binding energy from the Fermi level, in eV", "methods_and_checks": ["Plane-wave PAW DFT in VASP 6.6.1, as the difference of total energies with and without a core hole, corrected on a surface for the hole's periodic images. Each functional takes the same structure, which r²SCAN+rVV10 in our DFT code relaxed, mostly from a learned potential's proposal. Each element's binding energies are tied to one measured line, so the functionals' agreement on their size shows little, and it's their changes between members that test them. The runs have a frozen core, and on our test molecules r²SCAN's 2p shifts of Al, Si, P and S were on average 6 to 7% larger than all-electron PySCF's, by up to 0.6 eV, and some metals' were off by as large a share or more. A small shift whose initial- and final-state parts nearly cancel can be off by a larger one. A member with unlike atoms of an element gives the sort that its note names. Unless the quantity names an element, that atom can be of another element from one member to the next, as the one that binds comes first. Outside metals each face has its own zero, its vacuum level, so a change of binding energy between faces includes that of their potentials, and spectra wouldn't show it as it stands. Members can differ in their site and coverage, and their own records have the known errors."], "members": [{"member": "Mo", "note": "1s of O in CO, bonded to C; its sort is unchecked against measurements", "r²SCAN": 532.68, "RPBE": 532.58, "PBEsol": 532.66}, {"member": "W", "note": "1s of O in C5O5W, bonded to C; its sort is unchecked against measurements", "r²SCAN": 532.71, "RPBE": 532.6, "PBEsol": 532.71}], "agreement": {"margin": 0.1, "all methods": {"on_each_member's_sign": {"agree": 2, "disagree": 0}, "on_each_pair's_order": {"agree": 0, "disagree": 0, "too_close_to_tell": 1}}, "RPBE against r²SCAN": {"on_each_member's_sign": {"agree": 2, "disagree": 0}, "on_each_pair's_order": {"agree": 0, "disagree": 0, "too_close_to_tell": 1}, "mean_difference": -0.105, "mean_absolute_difference_as_percent_of_the_mean_size": 0.0, "mean_absolute_difference_in_changes_between_members_as_percent_of_their_mean_size": null}, "PBEsol against r²SCAN": {"on_each_member's_sign": {"agree": 2, "disagree": 0}, "on_each_pair's_order": {"agree": 0, "disagree": 0, "too_close_to_tell": 1}, "mean_difference": -0.01, "mean_absolute_difference_as_percent_of_the_mean_size": 0.0, "mean_absolute_difference_in_changes_between_members_as_percent_of_their_mean_size": null}}}, {"quantity": "shift from the substrate's own line, of a surface atom that the species has changed, in eV", "methods_and_checks": ["Plane-wave PAW DFT in VASP 6.6.1, as the difference of total energies with and without a core hole, corrected on a surface for the hole's periodic images. Each functional takes the same structure, which r²SCAN+rVV10 in our DFT code relaxed, mostly from a learned potential's proposal. Each element's binding energies are tied to one measured line, so the functionals' agreement on their size shows little, and it's their changes between members that test them. The runs have a frozen core, and on our test molecules r²SCAN's 2p shifts of Al, Si, P and S were on average 6 to 7% larger than all-electron PySCF's, by up to 0.6 eV, and some metals' were off by as large a share or more. A small shift whose initial- and final-state parts nearly cancel can be off by a larger one. A member with unlike atoms of an element gives the sort that its note names. Unless the quantity names an element, that atom can be of another element from one member to the next, as the one that binds comes first. Outside metals each face has its own zero, its vacuum level, so a change of binding energy between faces includes that of their potentials, and spectra wouldn't show it as it stands. Members can differ in their site and coverage, and their own records have the known errors."], "members": [{"member": "Mo", "note": "2p3/2 of surface Al bonded to 9 Al, and to C of the species; its sort is unchecked against measurements", "r²SCAN": 0.28, "RPBE": 0.29, "PBEsol": 0.27}, {"member": "W", "note": "2p3/2 of surface Al bonded to 9 Al, and to C of the species; its sort is unchecked against measurements", "r²SCAN": 0.28, "RPBE": 0.29, "PBEsol": 0.27}], "agreement": {"margin": 0.1, "all methods": {"on_each_member's_sign": {"agree": 2, "disagree": 0}, "on_each_pair's_order": {"agree": 0, "disagree": 0, "too_close_to_tell": 1}}, "RPBE against r²SCAN": {"on_each_member's_sign": {"agree": 2, "disagree": 0}, "on_each_pair's_order": {"agree": 0, "disagree": 0, "too_close_to_tell": 1}, "mean_difference": 0.01, "mean_absolute_difference_as_percent_of_the_mean_size": 3.6, "mean_absolute_difference_in_changes_between_members_as_percent_of_their_mean_size": null}, "PBEsol against r²SCAN": {"on_each_member's_sign": {"agree": 2, "disagree": 0}, "on_each_pair's_order": {"agree": 0, "disagree": 0, "too_close_to_tell": 1}, "mean_difference": -0.01, "mean_absolute_difference_as_percent_of_the_mean_size": 3.6, "mean_absolute_difference_in_changes_between_members_as_percent_of_their_mean_size": null}}}]}